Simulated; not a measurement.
{"material": "MgS/GaAs on GaAs(110)", "family": "junctions between semiconductors of different families", "design": {"substrate": "GaAs", "face": "110", "first": "MgS", "second": "GaAs"}, "junction": "MgS/GaAs on GaAs(110)", "substrate": "GaAs", "face": "110", "method": "VASP. Each layer is strained to the substrate's lattice and relaxed in r²SCAN+rVV10. Its band edges are HSE06's, plus the shift that spin–orbit coupling gives the valence edge in r²SCAN. A superlattice of the two, relaxed in r²SCAN, lines them up. An alloy's conduction edge is the centre of its lowest unfolded valley.", "check_against_measurements": {"summary": "Against 14 measured junctions between families, the barrier for holes missed by 0.38 eV on average and by up to 0.75. Ten have germanium or its tin alloy as one side, six of them from one laboratory, and all ten steps came out too large in size. Only two join a III–V to a II–VI, and both came out about 0.2 eV too small. The other two, with silicon and copper chloride, came out 0.6 eV too small, and silicon-rich layers were left out of these rules after that was seen. Ten were measured on (001), where the offset depends on the interface's make-up, and all were calculated on (110). Barriers for electrons missed by 0.34 on average, their changes were no better than predicting none, and the gaps weren't scored.", "properties": {"barrier for holes": {"bar": "missed, with values 0.38 eV off on average against a bar of 0.34, though its error in a change is 0.17 where predicting no change has 0.49", "least_change_taken_as_resolved": "0.65 eV"}}, "failed": {"barrier for electrons": "an error in a change of 0.34 eV, against a bar of 0.17 and 0.33 for predicting no change"}}, "limits": "The atoms are at rest and the interfaces abrupt. Each layer is taken as coherent and uniform, whether or not it could be grown so. This method's gaps are mostly too small, by up to about 0.3 eV in cubic III–V compounds, 0.5 in cubic II–VI ones and 0.9 in ZnO, so it can close a narrow gap that is really open. Real interfaces between families mix and dope each other, which is left out.", "definition": "A barrier is the step in energy that a carrier meets in passing from the first layer into the second, as the mean of the superlattice's two interfaces. For electrons it is the second layer's conduction edge less the first's, and for holes the first layer's valence edge less the second's.", "barriers_eV": {"HSE06": {"electrons": -0.532, "holes": -2.609}, "HSE06 with spin–orbit coupling": {"electrons": -0.532, "holes": -2.695}}, "alignment_as_calculated": "of type I, with both carriers in the second layer, though its smaller barrier is near enough to zero for the method's error to change the type", "first_layer": {"material": "MgS", "cell": "four atoms", "unstrained_a_by_Vegards_law_A": 5.647, "mean_strain_in_plane_percent": 0.07, "strain_along_growth_axis_percent": -0.15, "mean_tensile_stress_in_plane_GPa": -0.1, "mean_bond_lengths_A": {"Mg–S": 2.445}, "band_gap_eV": {"HSE06": 4.554, "HSE06 with spin–orbit coupling": 4.532}, "HSE06_valleys_above_conduction_edge_eV": {"Γ": [0.0], "X": [0.29, 0.29, 0.29], "Δ": [0.49, 0.49, 0.5], "L": [1.71, 1.71, 1.72, 1.72]}, "r2SCAN_splitting_of_top_two_valence_bands_eV": 0.009, "structure_before_relaxing": {"cell_A": [[3.996, 0.0, 0.0], [0.0, 5.651, 0.0], [0.0, 0.0, 3.991]], "symbols": ["Mg", "S", "Mg", "S"], "positions_A": [[0.0, 0.0, 0.998], [0.0, 1.413, 2.994], [1.998, 2.826, 2.994], [1.998, 4.238, 0.998]]}, "structure_after_relaxing": {"cell_A": [[3.996, 0.0, 0.0], [0.0, 5.651, 0.0], [0.0, 0.0, 3.987]], "symbols": ["Mg", "S", "Mg", "S"], "positions_A": [[-0.0, -0.001, 0.997], [0.0, 1.414, 2.99], [1.998, 2.824, 2.99], [1.998, 4.239, 0.997]]}}, "second_layer": {"material": "GaAs", "cell": "four atoms", "unstrained_a_by_Vegards_law_A": 5.651, "mean_strain_in_plane_percent": 0.0, "strain_along_growth_axis_percent": -0.0, "mean_tensile_stress_in_plane_GPa": -0.0, "mean_bond_lengths_A": {"Ga–As": 2.447}, "band_gap_eV": {"HSE06": 1.412, "HSE06 with spin–orbit coupling": 1.304}, "HSE06_valleys_above_conduction_edge_eV": {"Γ": [-0.0], "L": [0.35, 0.35, 0.35, 0.35], "Δ": [0.62, 0.62, 0.62], "X": [0.65, 0.65, 0.65]}, "r2SCAN_splitting_of_top_two_valence_bands_eV": 0.0, "structure_before_relaxing": {"cell_A": [[3.996, 0.0, 0.0], [0.0, 5.651, 0.0], [0.0, 0.0, 3.996]], "symbols": ["Ga", "As", "Ga", "As"], "positions_A": [[0.0, 0.0, 0.999], [0.0, 1.413, 2.997], [1.998, 2.826, 2.997], [1.998, 4.238, 0.999]]}, "structure_after_relaxing": {"cell_A": [[3.996, 0.0, 0.0], [0.0, 5.651, 0.0], [0.0, 0.0, 3.996]], "symbols": ["Ga", "As", "Ga", "As"], "positions_A": [[0.0, 0.0, 0.999], [0.0, 1.413, 2.997], [1.998, 2.826, 2.997], [1.998, 4.238, 0.999]]}}, "superlattice_before_relaxing": {"cell_A": [[3.996, 0.0, 0.0], [0.0, 5.651, 0.0], [0.0, 0.0, 31.931]], "symbols": ["Mg", "S", "Mg", "S", "Mg", "S", "Mg", "S", "Mg", "S", "Mg", "S", "Mg", "S", "Mg", "S", "Ga", "As", "Ga", "As", "Ga", "As", "Ga", "As", "Ga", "As", "Ga", "As", "Ga", "As", "Ga", "As"], "positions_A": [[0.0, 5.65, 0.997], [0.0, 1.414, 2.99], [1.998, 2.824, 2.99], [1.998, 4.239, 0.997], [0.0, 5.65, 4.984], [0.0, 1.414, 6.977], [1.998, 2.824, 6.977], [1.998, 4.239, 4.984], [0.0, 5.65, 8.971], [0.0, 1.414, 10.964], [1.998, 2.824, 10.964], [1.998, 4.239, 8.971], [0.0, 5.65, 12.958], [0.0, 1.414, 14.951], [1.998, 2.824, 14.951], [1.998, 4.239, 12.958], [0.0, 0.0, 16.947], [0.0, 1.413, 18.945], [1.998, 2.826, 18.945], [1.998, 4.238, 16.947], [0.0, 0.0, 20.943], [0.0, 1.413, 22.941], [1.998, 2.826, 22.941], [1.998, 4.238, 20.943], [0.0, 0.0, 24.939], [0.0, 1.413, 26.937], [1.998, 2.826, 26.937], [1.998, 4.238, 24.939], [0.0, 0.0, 28.934], [0.0, 1.413, 30.932], [1.998, 2.826, 30.932], [1.998, 4.238, 28.934]]}, "superlattice_after_relaxing": {"cell_A": [[3.996, 0.0, 0.0], [0.0, 5.651, 0.0], [0.0, 0.0, 31.931]], "symbols": ["Mg", "S", "Mg", "S", "Mg", "S", "Mg", "S", "Mg", "S", "Mg", "S", "Mg", "S", "Mg", "S", "Ga", "As", "Ga", "As", "Ga", "As", "Ga", "As", "Ga", "As", "Ga", "As", "Ga", "As", "Ga", "As"], "positions_A": [[-0.0, 5.532, 1.029], [-0.0, 1.263, 3.039], [1.998, 2.66, 2.984], [1.998, 4.106, 0.991], [-0.0, 5.494, 5.014], [-0.0, 1.268, 6.995], [1.998, 2.676, 6.969], [1.998, 4.087, 4.974], [-0.0, 5.502, 8.983], [0.0, 1.262, 10.978], [1.998, 2.669, 10.937], [1.998, 4.094, 8.957], [0.0, 5.486, 12.966], [0.0, 1.282, 14.957], [1.998, 2.707, 14.92], [1.998, 4.09, 12.911], [0.0, 0.061, 17.015], [0.0, 1.585, 18.925], [1.998, 3.004, 18.944], [1.998, 4.339, 16.915], [-0.0, 0.164, 20.926], [-0.0, 1.577, 22.928], [1.998, 2.99, 22.949], [1.998, 4.4, 20.95], [-0.0, 0.164, 24.926], [-0.0, 1.575, 26.925], [1.998, 2.989, 26.954], [1.998, 4.402, 24.949], [0.0, 0.179, 28.93], [-0.0, 1.512, 30.962], [1.998, 2.886, 30.862], [1.998, 4.412, 28.953]]}, "run_times": ["r²SCAN+rVV10 relaxation of a strained layer in VASP, 2 runs (4 atoms): 31 to 64 s each on 16 vCPUs (AMD EPYC, Intel Xeon).", "r²SCAN and HSE06 levels of a strained layer in VASP, 2 runs (4 atoms): 69 to 118 s each on 16 vCPUs (AMD EPYC, Intel Xeon).", "r²SCAN levels of a strained layer, without and with spin–orbit coupling, in VASP, 2 runs (4 atoms): 30 to 46 s each on 16 vCPUs (AMD EPYC).", "r²SCAN relaxation of the superlattice in VASP (32 atoms): 1,782 s on 16 vCPUs (AMD EPYC)."]}